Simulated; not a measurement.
{"formula": "ZrGeO4", "space_group": "I4_1/a", "property": "lattice thermal conductivity", "of": {"temperature_K": 600}, "method": {"name": "the phonons' Boltzmann equation with three-phonon, four-phonon and isotope scattering, and wave-like tunnelling between branches, on forces from r²SCAN", "program": "The DFT code, phono3py 4.13 and FourPhonon 1.3, with our own scripts for the force constants", "known_error": "In our test of r²SCAN near 300 K on 44 crystals that are bonded in three dimensions, it lay typically 13% above single crystals' measured values and 50% above polycrystals', and one in ten was off by a factor of 2."}, "notes": ["The conductivity is a mean over directions, for the perfect lattice as it is at 0 K, whether or not that survives to this temperature.", "The force constants were fitted to the forces in 118 randomly displaced supercells, with Born charges found by perturbation theory with r²SCAN.", "The strongest bonds set the cubic forces' share, which says little of a loosely held atom.", "The carriers' medians are weighted by the heat that each mode carries, and that of the free path needn't be the product of the other two. These medians follow whichever modes still carry the heat, so more scattering can raise them.", "Branches are counted from the lowest at each wavevector.", "The phonons' mesh has 810 wavevectors, and a listed mode's share of the heat is that of all its equivalent wavevectors together. The modes nearest Γ also stand for the longer waves that the mesh misses, so their shares, and those of the lowest frequencies, depend on the mesh.", "Tunnelling between branches is in the conductivity, and is left out of the shares of the heat and of the medians. Tunnelling isn't calculated again for any figure in grains, with one isotope or without four-phonon scattering.", "The grains' walls are taken to scatter every phonon.", "Wavevectors q are in the reciprocal axes of the conventional cell.", "The remaining notes are on the crystal's structure and ground state.", "The gap in r²SCAN is typically 20 to 30% too narrow, by our tests."], "values": {"conductivity_W_per_m_K": 6.7, "conductivity_by_axis_W_per_m_K": {"a": 7.5, "b": 7.5, "c": 5.0}, "isotopically_pure_conductivity_W_per_m_K": 6.8, "conductivity_in_100_nm_grains_W_per_m_K": 5.3, "lattice_thermal_diffusivity_mm2_per_s": 1.9, "isochoric_heat_capacity_MJ_per_m3_K": 3.58, "heat_carriers": {"median_free_path_nm": 14, "median_speed_km_per_s": 3.6, "median_lifetime_ps": 3.3, "percent_of_heat_capacity_that_carries_half_the_heat": 1.2}, "frequency_below_which_heat_is_carried_cm-1": {"50%": 102, "90%": 299}, "percent_of_heat_by_frequency_cm-1": {"0 to 50": 17, "50 to 100": 32, "100 to 150": 18, "150 to 200": 10, "200 to 250": 8, "250 to 300": 4, "300 to 350": 2, "350 to 400": 2, "400 to 450": 1, "over 450": 5}, "percent_of_heat_by_branch": {"1": 18, "2": 24, "3": 25, "4": 3, "5": 3, "6": 3, "7 to 36": 24}, "modes_that_carry_the_most_heat": [{"branch": 3, "at": "q = (1/9, 0, 0)", "equivalent_wavevectors": 4, "frequency_cm-1": 63, "speed_km_per_s": 8.2, "lifetime_ps": 18, "percent_of_heat": 6.6}, {"branch": 3, "at": "q = (1/9, 0, 1/5)", "equivalent_wavevectors": 8, "frequency_cm-1": 74, "speed_km_per_s": 7.4, "lifetime_ps": 8.0, "percent_of_heat": 3.7}, {"branch": 2, "at": "q = (1/9, 0, 0)", "equivalent_wavevectors": 4, "frequency_cm-1": 31, "speed_km_per_s": 4.4, "lifetime_ps": 28, "percent_of_heat": 2.9}, {"branch": 2, "at": "q = (1/9, 0, 1/5)", "equivalent_wavevectors": 8, "frequency_cm-1": 42, "speed_km_per_s": 4.3, "lifetime_ps": 18, "percent_of_heat": 2.9}, {"branch": 1, "at": "q = (1/9, 0, 1/5)", "equivalent_wavevectors": 8, "frequency_cm-1": 38, "speed_km_per_s": 3.9, "lifetime_ps": 16, "percent_of_heat": 2.1}, {"branch": 3, "at": "q = (0, 0, 1/5)", "equivalent_wavevectors": 2, "frequency_cm-1": 46, "speed_km_per_s": 7.2, "lifetime_ps": 17, "percent_of_heat": 1.8}, {"branch": 3, "at": "q = (1/9, 1/9, 0)", "equivalent_wavevectors": 4, "frequency_cm-1": 85, "speed_km_per_s": 7.2, "lifetime_ps": 7.7, "percent_of_heat": 1.8}, {"branch": 1, "at": "q = (1/9, 0, 0)", "equivalent_wavevectors": 4, "frequency_cm-1": 28, "speed_km_per_s": 3.7, "lifetime_ps": 24, "percent_of_heat": 1.8}], "heat_capacity_weighted_anharmonic_linewidth_percent_of_frequency": 2.5, "cubic_forces_at_classical_thermal_displacements_percent_of_harmonic": 18, "four_phonon_percent_of_heat_carrying_phonons_scattering": 4, "tunnelling_percent_of_conductivity": 10}, "structure": {"origin_choice": 2, "cell": {"a": 4.873, "c": 10.594}, "sites": [["Zr", "4a", 0, 0.25, 0.125], ["Ge", "4b", 0, 0.25, 0.625], ["O", "16f", 0.1721, 0.0165, 0.2934]], "relaxed_in": "r²SCAN", "starting_structure": "a measured one from the Crystallography Open Database"}, "ground_state": {"method": "r²SCAN", "program": "dft", "energy_above_hull_meV_per_atom": 0, "magnetic_order": "none"}, "notes_on_the_results": {"notes": ["The conductivity would be 4% higher without four-phonon scattering, and unchanged in the relaxation-time approximation.", "Our own correction for the longest sound waves, which phono3py's mesh samples poorly, gives 11% of the conductivity.", "A separate calculation of its harmonic spectrum, by frozen waves, found no imaginary mode at its own wavevectors."]}, "run_times": {"this_property": ["Drawing of randomly displaced supercells: 3 s on 4 vCPUs (AMD EPYC).", "r²SCAN single point, 34 runs (60 atoms): from 6 s (2×2×2 k-mesh) to 46 s (12 k-points) on 16 vCPUs, summing to 8.3 min.", "r²SCAN single point, 88 runs: from 6 s (36 atoms, 2×2×2 k-mesh) to 48 s (48 atoms, 6 k-points) on 4 vCPUs, summing to 21 min.", "r²SCAN DFPT permittivity and Born charges with their ground state (12 atoms, 75 k-points, 144-point k-mesh for the field's response in a reduced basis): 1.8 min on 16 vCPUs (AMD EPYC).", "phono3py and FourPhonon, phonon Boltzmann transport with three-phonon scattering and randomly sampled four-phonon processes, after a fit of force constants to given forces (12 atoms, 810 three-phonon q-points): 3.7 min on 16 vCPUs (AMD EPYC).", "Together these used 5.1 vCPU-hours."]}}